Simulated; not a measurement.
{"formula": "MgV8(PO4)12", "space_group": "P1", "property": "effective masses", "method": {"name": "r²SCAN+U without spin–orbit coupling or phonons, as the bare bands' conductivity masses, averaged over each edge's carriers at 300 K", "program": "The DFT code and BoltzTraP2 26.3.1"}, "notes": ["A carrier's mass is the harmonic mean over directions.", "The distance to the next band is the least at one k-point, among the states within 0.1 eV of the edge.", "A density-of-states mass is that of one band with both spins which would hold as many carriers.", "The moments are held in their order, which a real crystal may have lost at 300 K. Another order, even of nearly the same energy, can halve or double a heavy mass.", "Values are capped at 50 mₑ. A heavier mass is only rough, and the interpolation's noise can make it far too light.", "These masses can depend strongly on the U, and with the same U two codes differed by a quarter in one of our tests. Real carriers in such a crystal may hop as small polarons, which are left out.", "Coordinates of k are in the reciprocal axes of the conventional cell.", "The remaining notes are on the crystal's structure and ground state.", "r²SCAN+U can choose the wrong magnetic order, or give one to a crystal that really has none.", "A U can give moments to a compound with one d electron that really has none, as it does the metal SrVO₃, and VO₂, whose ions really pair."], "caution": "Some of these results are doubtful; see the notes after them.", "values": {"electron_mass_mₑ": 24, "electron_masses_by_direction_mₑ": {"at 16° from [011]": 14, "at 29° from the normal to the bc plane": 28, "at 11° from [1−11]": 47}, "electron_density_of_states_mass_mₑ": 8.3, "effective_density_of_conduction_states_at_300_K_per_cm3": 6e+20, "conduction_bottom_at": "zone-boundary point k = (0.5, −0.5, 0)", "distance_to_the_next_conduction_band_of_its_spin_eV": 0.0, "distance_to_the_conduction_bottom_of_the_other_spin_eV": 0.14, "hole_mass_mₑ": 22, "hole_masses_by_direction_mₑ": {"at 3° from a": 11, "at 3° from b": 28, "normal to the ab plane": "over 50"}, "hole_density_of_states_mass_mₑ": 5.8, "effective_density_of_valence_states_at_300_K_per_cm3": 3.5e+20, "valence_top_at": "zone-boundary point k = (0, 0, 0.5)", "distance_to_the_next_valence_band_of_its_spin_eV": 0.0, "distance_to_the_valence_top_of_the_other_spin_eV": 1.02}, "structure": {"cell": {"a": 8.367, "b": 8.48, "c": 11.688, "alpha": 90.44, "beta": 89.94, "gamma": 90.15}, "sites": [["Mg", "1a", -0.0244, -0.0057, -0.023], ["V", "1a", 0.158, 0.7507, 0.6348], ["V", "1a", 0.165, 0.6823, 0.1356], ["V", "1a", 0.1662, 0.2513, 0.3712], ["V", "1a", 0.1719, 0.2071, 0.8635], ["V", "1a", 0.6545, 0.1916, 0.1411], ["V", "1a", 0.6579, 0.6866, 0.8749], ["V", "1a", 0.6571, 0.75, 0.3792], ["V", "1a", 0.6652, 0.2472, 0.6358], ["P", "1a", 0.0156, 0.6036, 0.398], ["P", "1a", 0.0217, 0.3282, 0.114], ["P", "1a", 0.2963, 0.8286, 0.8978], ["P", "1a", 0.3099, 0.1016, 0.6046], ["P", "1a", 0.3817, 0.9683, 0.2474], ["P", "1a", 0.4428, 0.4712, 0.2635], ["P", "1a", 0.5211, 0.6047, 0.6144], ["P", "1a", 0.5257, 0.333, 0.9008], ["P", "1a", 0.7974, 0.8252, 0.1122], ["P", "1a", 0.8017, 0.1046, 0.3969], ["P", "1a", 0.878, 0.9721, 0.7471], ["P", "1a", 0.9389, 0.4717, 0.7608], ["O", "1a", 0.0044, 0.5888, 0.6769], ["O", "1a", 0.0329, 0.4267, 0.4143], ["O", "1a", 0.0593, 0.4949, 0.0778], ["O", "1a", 0.0606, 0.6546, 0.2775], ["O", "1a", 0.0549, 0.2122, 0.0146], ["O", "1a", 0.083, 0.3876, 0.819], ["O", "1a", 0.1163, 0.7009, 0.4839], ["O", "1a", 0.1267, 0.2821, 0.2154], ["O", "1a", 0.2049, 0.1983, 0.5236], ["O", "1a", 0.2126, 0.7752, 0.7866], ["O", "1a", 0.2173, 0.9872, 0.9309], ["O", "1a", 0.2503, 0.7093, 0.991], ["O", "1a", 0.2475, 0.8818, 0.1857], ["O", "1a", 0.2703, 0.151, 0.7269], ["O", "1a", 0.2944, 0.9246, 0.5883], ["O", "1a", 0.3148, 0.0875, 0.3309], ["O", "1a", 0.3425, 0.6005, 0.6295], ["O", "1a", 0.3418, 0.4002, 0.3584], ["O", "1a", 0.3526, 0.2835, 0.9302], ["O", "1a", 0.3485, 0.5873, 0.1915], ["O", "1a", 0.4757, 0.839, 0.8835], ["O", "1a", 0.4848, 0.854, 0.3198], ["O", "1a", 0.4859, 0.1475, 0.5812], ["O", "1a", 0.4891, 0.043, 0.1543], ["O", "1a", 0.5152, 0.3549, 0.1781], ["O", "1a", 0.5272, 0.5128, 0.9136], ["O", "1a", 0.5629, 0.2888, 0.7761], ["O", "1a", 0.5653, 0.7194, 0.516], ["O", "1a", 0.5879, 0.4425, 0.5822], ["O", "1a", 0.5813, 0.5616, 0.3222], ["O", "1a", 0.6117, 0.6682, 0.7198], ["O", "1a", 0.6362, 0.2426, 0.9801], ["O", "1a", 0.6961, 0.725, 0.0288], ["O", "1a", 0.6923, 0.1588, 0.3023], ["O", "1a", 0.7336, 0.053, 0.6921], ["O", "1a", 0.7512, 0.9364, 0.4316], ["O", "1a", 0.7683, 0.2126, 0.5025], ["O", "1a", 0.7615, 0.7862, 0.2337], ["O", "1a", 0.7808, 0.0025, 0.0834], ["O", "1a", 0.8217, 0.8585, 0.8415], ["O", "1a", 0.8467, 0.3444, 0.693], ["O", "1a", 0.8394, 0.6441, 0.4215], ["O", "1a", 0.8347, 0.5395, 0.8555], ["O", "1a", 0.8439, 0.3104, 0.145], ["O", "1a", 0.9717, 0.0949, 0.8192], ["O", "1a", 0.975, 0.802, 0.0797], ["O", "1a", 0.978, 0.1099, 0.3685], ["O", "1a", 0.9818, 0.9002, 0.6539]], "relaxed_in": "r²SCAN+U (U = 1 eV on V)", "starting_structure": "a calculated one from the Materials Project"}, "ground_state": {"method": "r²SCAN+U", "program": "dft", "energy_above_hull_meV_per_atom": 25, "magnetic_order": "ferromagnetic", "kind_of_order_is_decided_in_this_method": false}, "notes_on_the_results": {"notes": ["The conduction band comes within 0.02 eV of its bottom at the zone-boundary point k = (0, 0, 0.5) too.", "Holes, whose edge lies at the zone-boundary point k = (0, 0, 0.5): 10.8 mₑ at 3° from a, 28.3 at 3° from b and 90 normal to the ab plane, with a harmonic mean of 21.6. Their density-of-states mass, that of one band with both spins which would hold as many carriers as all their valleys do, is 5.83 mₑ. At the edge's own wavevector, the next band of its spin lies 0.13 eV lower. Among the states within 0.1 eV of the edge, that vertical distance falls to zero. The other spin's edge lies about 1.02 eV lower.", "The gap of these bands, 0.77 eV, is well under HSE06's, 2.10, but HSE06 can overstate the gaps of such compounds, so either may be the nearer.", "The remaining notes are on the crystal's structure and ground state.", "The magnetic order is undecided, since the lowest states are too close to rank with confidence.", "The gap depends on the order: in r²SCAN+U and on the same k-points, another state, with opposed spins and no net moment, has a gap that is 0.06 eV wider."], "on_the_method": {"known_error": "We have no test on magnets or on bands as narrow as its electrons' and holes', whose masses depend strongly on the functional and the U, and whose real carriers often hop as small polarons."}}, "run_times": {"this_property": ["r²SCAN+U single point with band energies, 8 runs (69 atoms, 64 k-points, spin-polarised): from 2.1 min (bands at 36 k-points) to 13 min (bands at 160 k-points) on 16 vCPUs, summing to 67 min.", "BoltzTraP2, band interpolation and Boltzmann transport (69 atoms, 22 bands, 252 irreducible k-points): 4 s on 4 vCPUs (AMD EPYC).", "Together these used 18 vCPU-hours."]}}